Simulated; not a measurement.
{"material": "amorphous SiO₂/largely crystalline HfO₂ with an oxide layer of 50% Mg and 50% Tm, at 3.6×10¹⁴ cations/cm²", "family": "thinner and thicker dipole layers between amorphous silica and largely crystalline hafnia", "design": {"dopant": "Mg", "codopant": "Tm", "share": 50, "cations": 4}, "added_cations_1e14_per_cm2": {"Mg": 1.81, "Tm": 1.81}, "method": "Learned potentials made this structure. NEP89 quenched the two films, and PET-MAD relaxed them, and then, with every mass set to 25 u, melted the middle of the stack at 5000 K, held it at 3200 K for 4.5 ps, cooled it to 1400 K in 9 ps and then to 100 K, and relaxed it. r²SCAN in our DFT code at 500 eV (PAW, Γ point, dipole correction) then relaxed it for up to 12 steps, towards 0.12 eV/Å. Atoms tagged 0 stayed where the potentials put them, and those tagged 2 moved as one body. The undoped stacks' and crystalline oxides' values were calculated beforehand in our DFT code, with the same PAW files. A threshold shift is the vacuum step of a blank, which is the same stack with a layer of HfO₂, less this stack's. The learned potential is poor for open 4f shells, so it melted Lu in place of Tm, and only the DFT relaxation tells the two apart. There Tm is trivalent, with its 4f electrons held in the core, so their levels are left out of the gap. The blank's layer has as many cations as this one. What HSE06 adds to the blank is taken from a blank with eight. No cell was tested for whether bonds still join the silica to the hafnia.", "check_against_measurements": "At this dose the method failed its check. With La, Al and Y, mean shifts from the blank were 0.165 V off, where predicting no shift gives 0.166, though the three came out in the measured order. From the stack with no layer, which wasn't the check's zero, they were 0.05 V off. The measured values were interpolated or scaled from other doses, and the other elements and quantities are unchecked at this one. Measured with Mg alone, in other stacks: −0.2 V (Ritzenthaler et al., ICICDT 2015) and −0.5 V (Sato et al., VLSI Symposium 2008), both at unknown doses. No measured shift was compared for Tm.", "limits": "There is no silicon channel, gate metal or fixed charge, and the layer was put at the interface by hand. The potentials have no explicit long-range electrostatics. PET-MAD's energies favour large dipoles more than r²SCAN's do, so it probably exaggerates differences between layers. The slab's free faces can set its gap. The melt's height is fixed by an assumed volume for each oxide, which the added thickness mostly repeats.", "note": "This is one small glass. Its step scatters from glass to glass by 0.6 to 1.2 V, depending on the layer, so only the mean of many is a prediction. A state's shares are as our DFT code divides it among the atoms, and another division would give other shares.", "caution": "Some of these results are doubtful; see the notes after them.", "zero_of_the_shifts": "The blank only adds HfO₂ to HfO₂, which should shift nothing, yet its vacuum step lies 0.21 ± 0.05 V from that of the stack with no layer, for an unknown cause. So the zero of these shifts is unsure by about that much, and those from the blank were mostly more negative than the measured ones.", "threshold_shift_of_all_cells_V": {"mean": -0.26, "standard_error": 0.084, "cells": 127, "mean_from_the_stack_with_no_layer": -0.047}, "r2SCAN": {"vacuum_step_hafnia_less_silica_eV": -1.896, "slab_gap_eV": 4.115, "highest_filled_state_shares": {"Si": 0.0, "O": 0.94, "Hf": 0.05, "Tm": 0.01, "Mg": 0.0}, "lowest_empty_state_shares": {"Si": 0.0, "O": 0.4, "Hf": 0.6, "Tm": 0.0, "Mg": 0.0}, "threshold_shift_V": -0.512, "largest_force_left_eV_per_angstrom": 0.081, "dopants": {"Mg": {"effective_coordination_number": 3.93, "oxygen_bond_angstrom": 1.985, "share_of_its_oxygens_on_Si": 0.5, "share_of_its_oxygens_on_Hf": 0.62}, "Tm": {"effective_coordination_number": 5.21, "oxygen_bond_angstrom": 2.195, "share_of_its_oxygens_on_Si": 0.64, "share_of_its_oxygens_on_Hf": 0.73}}, "Si_O_Si_bridges": 41, "oxygens_on_one_Si": 14, "O_O_bonds": 0}, "structure_from_the_learned_potentials": {"cell_angstrom": [10.5, 10.5, 28.0], "elements": "Si O O O O O Si O O O O O Si Si O Si O O O Si O O O Si O Si Si Si O O Si Si O Si Si Si O O O Si Si O Si O O Si O O O O O Si O Si O O O O Si O Si O Si O O O O O O O O O O O O O O O Hf Hf O O O O O Hf Hf Hf Hf O O O O O O O Hf O Hf Hf O Hf O Hf Hf O O O O O Hf O O O O O O Hf O O O Hf O O Hf Hf O Hf O O Hf O Hf Hf O Hf O O O O O O Hf Hf Tm O Mg Tm O O O O Mg", "tags": "110111110011111110000100100001110110001000001000001010101010001011100111111222121221212111212211212222212221112112122112121111122212212211122211111111111", "positions_angstrom": [[10.479, 2.306, 11.951], [4.482, 4.884, 16.673], [5.498, 1.942, 7.963], [4.958, 4.078, 12.593], [9.087, 1.832, 12.648], [3.529, 8.137, 9.93], [2.565, 6.848, 9.59], [2.675, 9.739, 13.201], [8.62, 5.064, 6.864], [3.021, 6.167, 8.17], [2.212, 1.356, 14.86], [7.714, 6.28, 12.207], [4.888, 8.615, 10.621], [7.922, 1.473, 13.695], [9.637, 6.573, 13.917], [2.9, 8.405, 14.09], [7.386, 3.966, 11.222], [2.45, 4.68, 5.961], [6.457, 4.384, 8.192], [3.416, 8.642, 6.425], [3.221, 0.674, 7.603], [8.093, 5.868, 9.504], [1.993, 8.897, 7.221], [6.089, 3.212, 7.141], [4.559, 8.498, 14.592], [8.752, 9.887, 7.486], [2.376, 6.126, 6.655], [6.188, 8.374, 7.976], [5.011, 3.895, 6.138], [3.603, 1.522, 10.025], [5.599, 7.25, 14.978], [4.47, 1.153, 11.324], [9.232, 0.253, 6.186], [7.224, 5.542, 10.842], [8.062, 6.434, 13.801], [0.744, 7.982, 7.747], [3.233, 3.182, 7.956], [9.786, 8.64, 7.658], [1.09, 7.499, 9.282], [7.53, 5.58, 7.98], [8.826, 3.444, 6.765], [0.48, 1.343, 7.804], [0.002, 1.269, 6.244], [3.533, 9.895, 5.394], [2.712, 5.847, 10.852], [3.462, 3.5, 6.357], [7.404, 2.807, 6.294], [4.726, 8.61, 7.358], [8.807, 0.345, 8.805], [3.287, 2.171, 5.45], [6.79, 2.727, 13.529], [3.953, 1.818, 8.505], [2.653, 7.058, 13.207], [2.821, 0.724, 5.997], [7.488, 5.321, 14.897], [9.991, 2.781, 5.837], [5.842, 1.958, 11.183], [9.069, 2.975, 8.307], [6.252, 3.223, 12.067], [6.768, 6.92, 7.558], [9.789, 1.638, 8.864], [0.836, 6.633, 6.817], [2.354, 0.837, 13.354], [7.237, 9.408, 7.312], [4.883, 10.098, 11.288], [10.306, 1.981, 10.345], [0.398, 3.805, 12.358], [3.229, 7.18, 5.744], [1.272, 0.677, 5.483], [5.638, 5.799, 10.636], [8.36, 1.702, 15.214], [6.116, 8.569, 9.577], [3.734, 5.229, 18.965], [3.792, 1.878, 18.846], [9.207, 3.776, 16.985], [10.113, 5.321, 22.556], [2.056, 5.327, 22.596], [7.624, 3.579, 20.788], [2.732, 1.688, 16.734], [0.908, 0.072, 22.176], [8.997, 5.288, 18.968], [10.151, 3.571, 20.599], [2.057, 8.82, 22.596], [6.705, 3.556, 16.752], [4.858, 5.333, 22.538], [10.132, 10.389, 18.474], [3.489, 8.826, 21.061], [10.49, 3.792, 18.493], [2.531, 5.262, 16.902], [3.315, 7.16, 17.137], [4.859, 1.832, 22.539], [6.411, 1.593, 18.291], [10.15, 7.073, 20.6], [4.899, 7.078, 20.579], [8.64, 10.467, 17.168], [9.441, 1.888, 18.791], [8.741, 5.329, 21.084], [5.147, 7.844, 12.022], [8.741, 1.829, 21.083], [0.909, 7.074, 22.178], [7.626, 7.081, 20.788], [6.149, 0.081, 22.171], [4.858, 8.83, 22.535], [2.458, 9.014, 17.257], [0.91, 3.572, 22.178], [2.37, 0.073, 20.778], [4.898, 3.576, 20.583], [1.307, 0.383, 17.506], [4.944, 5.988, 14.213], [8.907, 8.77, 19.036], [6.151, 3.58, 22.171], [7.002, 7.729, 14.195], [3.65, 8.868, 18.991], [7.298, 5.331, 22.6], [6.094, 8.851, 18.367], [2.373, 3.576, 20.781], [10.114, 8.829, 22.555], [4.295, 5.972, 12.131], [6.334, 5.402, 18.502], [2.06, 1.822, 22.596], [3.885, 10.425, 16.9], [6.151, 7.08, 22.168], [0.929, 5.641, 18.174], [0.817, 8.596, 18.321], [4.948, 6.974, 18.381], [7.755, 5.33, 17.04], [3.713, 1.503, 12.691], [3.49, 1.825, 21.064], [7.301, 1.832, 22.606], [7.622, 0.082, 20.789], [5.084, 3.566, 18.196], [7.298, 8.832, 22.602], [3.489, 5.328, 21.063], [5.087, 0.068, 18.529], [2.37, 7.076, 20.776], [8.74, 8.831, 21.082], [8.795, 7.084, 16.981], [1.704, 3.313, 17.489], [1.822, 5.07, 15.137], [4.897, 0.079, 20.582], [10.118, 1.823, 22.552], [10.149, 0.069, 20.597], [10.055, 7.07, 18.533], [8.063, 1.975, 17.103], [5.458, 3.945, 14.95], [6.073, 7.109, 16.514], [7.712, 8.708, 17.338], [0.875, 5.57, 13.394], [4.444, 2.548, 16.324], [1.965, 8.547, 15.379], [7.161, 0.132, 13.411], [1.104, 1.217, 12.436], [5.993, 9.247, 13.166]]}, "structure_after_r2SCAN": {"cell_angstrom": [10.5, 10.5, 28.0], "elements": "Si O O O O O Si O O O O O Si Si O Si O O O Si O O O Si O Si Si Si O O Si Si O Si Si Si O O O Si Si O Si O O Si O O O O O Si O Si O O O O Si O Si O Si O O O O O O O O O O O O O O O Hf Hf O O O O O Hf Hf Hf Hf O O O O O O O Hf O Hf Hf O Hf O Hf Hf O O O O O Hf O O O O O O Hf O O O Hf O O Hf Hf O Hf O O Hf O Hf Hf O Hf O O O O O O Hf Hf Tm O Mg Tm O O O O Mg", "tags": "110111110011111110000100100001110110001000001000001010101010001011100111111222121221212111212211212222212221112112122112121111122212212211122211111111111", "positions_angstrom": [[10.57, 2.2, 11.925], [4.638, 4.767, 16.64], [5.498, 1.942, 7.963], [5.066, 3.979, 12.544], [9.181, 1.701, 12.596], [3.529, 8.099, 9.938], [2.557, 6.82, 9.594], [2.791, 9.65, 13.175], [8.62, 5.064, 6.864], [3.021, 6.167, 8.17], [2.286, 1.218, 14.837], [7.787, 6.181, 12.188], [4.895, 8.565, 10.61], [8.016, 1.341, 13.632], [9.736, 6.465, 13.875], [3.022, 8.317, 14.061], [7.47, 3.885, 11.166], [2.45, 4.68, 5.961], [6.457, 4.384, 8.192], [3.416, 8.642, 6.425], [3.221, 0.674, 7.603], [8.14, 5.844, 9.487], [1.993, 8.897, 7.221], [6.089, 3.212, 7.141], [4.673, 8.387, 14.562], [8.752, 9.887, 7.486], [2.376, 6.126, 6.655], [6.188, 8.374, 7.976], [5.011, 3.895, 6.138], [3.634, 1.51, 10.032], [5.702, 7.128, 14.936], [4.525, 1.099, 11.303], [9.232, 0.253, 6.186], [7.29, 5.467, 10.816], [8.161, 6.316, 13.775], [0.744, 7.982, 7.747], [3.233, 3.182, 7.956], [9.786, 8.64, 7.658], [1.091, 7.486, 9.285], [7.53, 5.58, 7.98], [8.826, 3.444, 6.765], [0.48, 1.343, 7.804], [0.002, 1.269, 6.244], [3.533, 9.895, 5.394], [2.728, 5.802, 10.848], [3.462, 3.5, 6.357], [7.404, 2.807, 6.294], [4.726, 8.61, 7.358], [8.807, 0.345, 8.805], [3.287, 2.171, 5.45], [6.903, 2.608, 13.467], [3.953, 1.818, 8.505], [2.776, 6.976, 13.185], [2.821, 0.724, 5.997], [7.6, 5.185, 14.853], [9.991, 2.781, 5.837], [5.918, 1.864, 11.134], [9.069, 2.975, 8.307], [6.353, 3.121, 12.014], [6.768, 6.92, 7.558], [9.789, 1.638, 8.864], [0.836, 6.633, 6.817], [2.443, 0.74, 13.32], [7.237, 9.408, 7.312], [4.9, 10.038, 11.281], [10.374, 1.954, 10.32], [0.484, 3.688, 12.357], [3.229, 7.18, 5.744], [1.272, 0.677, 5.483], [5.705, 5.723, 10.611], [8.466, 1.533, 15.151], [6.126, 8.545, 9.575], [3.885, 5.02, 18.916], [3.944, 1.681, 18.799], [9.36, 3.573, 16.923], [10.284, 5.114, 22.505], [2.227, 5.119, 22.544], [7.796, 3.371, 20.736], [2.866, 1.502, 16.699], [1.079, -0.136, 22.125], [9.146, 5.082, 18.914], [10.322, 3.363, 20.548], [2.229, 8.613, 22.544], [6.842, 3.372, 16.688], [5.029, 5.125, 22.486], [10.272, 10.194, 18.422], [3.66, 8.618, 21.01], [10.634, 3.594, 18.435], [2.654, 5.076, 16.832], [3.407, 6.972, 17.105], [5.031, 1.625, 22.488], [6.548, 1.382, 18.196], [10.321, 6.865, 20.548], [5.07, 6.87, 20.528], [8.796, 10.278, 17.103], [9.575, 1.695, 18.741], [8.912, 5.121, 21.032], [5.198, 7.76, 11.984], [8.912, 1.621, 21.032], [1.08, 6.866, 22.127], [7.798, 6.873, 20.737], [6.32, -0.127, 22.12], [5.029, 8.623, 22.484], [2.595, 8.838, 17.223], [1.081, 3.365, 22.127], [2.541, -0.135, 20.726], [5.069, 3.368, 20.531], [1.461, 0.207, 17.502], [5.058, 5.878, 14.154], [9.046, 8.573, 18.984], [6.322, 3.372, 22.119], [7.11, 7.612, 14.17], [3.798, 8.676, 18.937], [7.469, 5.123, 22.549], [6.247, 8.661, 18.322], [2.544, 3.368, 20.729], [10.285, 8.622, 22.504], [4.369, 5.874, 12.085], [6.49, 5.219, 18.45], [2.231, 1.615, 22.544], [4.029, 10.254, 16.846], [6.322, 6.873, 22.116], [1.049, 5.451, 18.083], [0.939, 8.402, 18.244], [5.072, 6.76, 18.306], [7.915, 5.122, 17.002], [3.789, 1.45, 12.684], [3.661, 1.618, 21.012], [7.472, 1.624, 22.554], [7.794, -0.125, 20.738], [5.22, 3.384, 18.134], [7.469, 8.624, 22.55], [3.66, 5.12, 21.012], [5.231, -0.137, 18.475], [2.541, 6.868, 20.725], [8.912, 8.624, 21.03], [8.924, 6.885, 16.931], [1.853, 3.135, 17.447], [1.963, 4.938, 15.059], [5.068, -0.129, 20.531], [10.289, 1.615, 22.5], [10.32, -0.138, 20.545], [10.191, 6.876, 18.479], [8.206, 1.781, 17.042], [5.583, 3.827, 14.898], [6.17, 6.964, 16.464], [7.86, 8.523, 17.286], [0.998, 5.493, 13.31], [4.538, 2.431, 16.274], [2.08, 8.432, 15.345], [7.244, 0.01, 13.339], [1.198, 1.106, 12.39], [6.096, 9.117, 13.116]]}, "notes_on_the_results": {"known_limit": "Where our DFT code holds a lanthanide's 4f shell in the core, it uses pslibrary's PAW files with an added f projector. That projector was set by agreement with VASP, so a repeat in VASP isn't wholly independent. "}, "run_times": ["melt and quench of 2 cells with the learned potential PET-MAD, 64 runs (153 atoms): 1,889 to 3,567 s each on 4 vCPUs (AMD EPYC, Intel Xeon).", "r²SCAN relaxation in our DFT code, 128 runs (153 atoms): 100 to 646 s each on 16 vCPUs (AMD EPYC, Intel Xeon).", "HSE06 single point in our DFT code, 4 runs (153 atoms): 414 to 759 s each on 16 vCPUs (AMD EPYC)."]}